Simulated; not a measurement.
{"material": "amorphous SiO₂/largely crystalline HfO₂ with an oxide layer of 75% Li and 25% Ga", "family": "dipole layers between amorphous silica and largely crystalline hafnia", "design": {"dopant": "Li", "codopant": "Ga", "share": 25}, "added_cations_1e14_per_cm2": {"Ga": 1.81, "Li": 5.44}, "method": "Learned potentials made this structure. NEP89 quenched the two films, and PET-MAD relaxed them, and then, with every mass set to 25 u, melted the middle of the stack at 5000 K, held it at 3200 K for 4.5 ps, cooled it to 1400 K in 9 ps and then to 100 K, and relaxed it. r²SCAN at 500 eV (PAW, Γ point, dipole correction) then relaxed it for up to 12 steps, towards 0.12 eV/Å. Atoms tagged 0 stayed where the potentials put them, and those tagged 2 moved as one body. The undoped stacks' and crystalline oxides' values were calculated beforehand in the DFT code, with the same PAW files. A threshold shift is the vacuum step of a blank, which is the same stack with a layer of HfO₂, less this stack's.", "check_against_measurements": "This method missed its check: for six elements, differences between mean shifts were 0.32 V off, where 0.25 was allowed and predicting no change gives 0.44. That supports a large change's direction, and not its size. The other quantities are unchecked. No measured shift was compared for Ga. No measured shift was compared for Li.", "limits": "There is no silicon channel, gate metal or fixed charge, and the layer was put at the interface by hand. The potentials have no explicit long-range electrostatics. PET-MAD's energies favour large dipoles more than r²SCAN's do, so it probably exaggerates differences between layers. The slab's free faces can set its gap. The melt's height is fixed by an assumed volume for each oxide, which the added thickness mostly repeats.", "note": "This is one small glass. Its step scatters from glass to glass by 0.6 to 1.2 V, depending on the layer, so only the mean of many is a prediction. A state's shares are as the DFT code divides it among the atoms, and another division would give other shares.", "zero_of_the_shifts": "The blank only adds HfO₂ to HfO₂, which should shift nothing, yet its vacuum step lies 0.26 ± 0.05 V from that of the stack with no layer, for an unknown cause. So the zero of these shifts is unsure by about that much, and those from the blank were mostly more negative than the measured ones.", "threshold_shift_of_all_cells_V": {"mean": -0.715, "standard_error": 0.075, "cells": 126, "mean_from_the_stack_with_no_layer": -0.449}, "r2SCAN": {"vacuum_step_hafnia_less_silica_eV": -2.12, "slab_gap_eV": 3.314, "highest_filled_state_shares": {"O": 0.93, "Si": 0.04, "Hf": 0.0, "Li": 0.03, "Ga": 0.0}, "lowest_empty_state_shares": {"O": 0.41, "Si": 0.0, "Hf": 0.58, "Li": 0.0, "Ga": 0.01}, "threshold_shift_V": 0.83, "largest_force_left_eV_per_angstrom": 0.079, "dopants": {"Ga": {"effective_coordination_number": 4.21, "oxygen_bond_angstrom": 1.885, "share_of_its_oxygens_on_Si": 0.5, "share_of_its_oxygens_on_Hf": 0.5}, "Li": {"effective_coordination_number": 2.81, "oxygen_bond_angstrom": 1.952, "share_of_its_oxygens_on_Si": 0.79, "share_of_its_oxygens_on_Hf": 0.43}}, "Si_O_Si_bridges": 40, "oxygens_on_one_Si": 16, "O_O_bonds": 0}, "structure_from_the_learned_potentials": {"cell_angstrom": [10.5, 10.5, 28.0], "elements": "O O O Si O Si Si Si Si O O O Si O O Si O O Si O Si O O Si O Si O Si O Si O O O O O Si O O Si O Si O O O O O O Si O O O O O O O Si O Si Si Si Si O Si O O O O O Si O O O O Hf O Hf Hf O O O O O O O O O Hf Hf O O O Hf O Hf O O O O Hf O Hf O O O Hf O Hf Hf O O O O Hf Hf Hf O Hf Hf O Hf O O O Hf Hf Hf O O O Hf O Hf O O O O O O O O Hf O O O O Li O Li Li Ga O Ga O Li O O Li Li", "tags": "10100111100101111100001100001000111111010101001000010001111010110101010022122122122221112121112222212211211121221221111211112212122111212111122211111111111111", "positions_angstrom": [[2.589, 4.882, 10.591], [8.64, 5.703, 7.735], [2.187, 9.78, 9.234], [5.654, 4.928, 6.925], [6.681, 10.021, 9.034], [5.36, 1.977, 9.456], [9.425, 4.567, 11.156], [3.597, 3.706, 11.125], [1.451, 4.722, 9.448], [6.353, 4.644, 8.371], [8.553, 8.902, 7.616], [2.658, 2.588, 11.972], [1.719, 0.686, 8.716], [3.428, 1.745, 15.082], [8.03, 7.818, 9.999], [9.176, 2.086, 13.04], [3.642, 9.844, 13.845], [0.104, 1.704, 12.378], [2.967, 1.622, 6.147], [2.766, 3.223, 5.836], [8.082, 9.222, 9.114], [2.188, 3.916, 8.204], [8.018, 0.971, 12.678], [1.525, 1.461, 11.588], [8.873, 7.211, 5.588], [7.969, 4.474, 8.582], [9.904, 9.843, 5.576], [2.728, 4.519, 6.789], [3.328, 5.084, 15.024], [0.227, 0.651, 6.117], [0.451, 7.987, 6.957], [4.494, 1.259, 5.653], [4.718, 4.193, 12.151], [9.098, 10.221, 9.831], [8.145, 4.529, 10.155], [2.916, 8.39, 9.55], [1.322, 1.615, 9.973], [9.576, 6.115, 11.56], [8.563, 2.838, 6.194], [1.782, 10.422, 11.909], [8.208, 5.837, 6.164], [6.696, 2.233, 10.272], [2.876, 1.287, 7.741], [4.569, 0.65, 10.012], [8.455, 3.114, 7.808], [5.592, 3.574, 6.06], [8.896, 3.569, 12.35], [9.53, 8.482, 6.403], [0.432, 0.506, 7.732], [6.58, 5.996, 6.117], [1.726, 0.815, 5.454], [2.21, 7.881, 10.892], [4.114, 5.325, 7.051], [0.811, 6.047, 8.743], [7.326, 1.817, 5.778], [6.752, 10.462, 13.034], [6.125, 9.839, 11.666], [4.365, 0.427, 14.77], [5.485, 9.844, 10.162], [1.43, 6.865, 7.491], [4.017, 6.484, 14.492], [1.761, 5.754, 6.34], [8.491, 7.37, 11.501], [0.19, 4.055, 10.282], [8.563, 4.352, 5.508], [7.179, 6.851, 12.298], [5.712, 1.647, 7.892], [4.529, 8.564, 9.88], [5.797, 2.002, 6.321], [4.259, 3.13, 9.76], [2.737, 7.598, 8.122], [9.898, 2.016, 5.813], [8.31, 3.107, 20.732], [9.784, 10.106, 22.117], [9.272, 8.588, 12.263], [9.785, 3.106, 22.117], [1.946, 8.356, 21.014], [9.774, 8.3, 18.024], [0.58, 4.854, 22.484], [3.059, 6.606, 20.729], [1.608, 3.086, 16.88], [5.78, 6.608, 20.535], [8.638, 1.358, 22.545], [3.387, 4.856, 22.543], [8.308, 6.61, 20.733], [9.204, 2.139, 14.649], [5.96, 2.981, 18.333], [2.43, 8.666, 12.769], [0.579, 8.357, 22.487], [3.669, 7.698, 15.501], [5.779, 10.107, 20.536], [5.791, 10.207, 18.347], [3.985, 6.221, 17.782], [2.997, 8.16, 17.246], [0.533, 3.106, 20.529], [5.828, 1.356, 22.492], [3.062, 3.107, 20.728], [8.639, 8.359, 22.546], [4.533, 3.105, 22.119], [4.542, 8.584, 18.412], [7.197, 1.358, 21.021], [3.386, 1.357, 22.542], [9.825, 1.351, 17.779], [0.941, 8.624, 14.043], [7.198, 4.857, 21.019], [7.077, 8.432, 18.87], [5.823, 6.747, 18.383], [0.517, 10.098, 18.402], [0.53, 10.105, 20.53], [6.611, 4.874, 18.822], [0.531, 6.607, 20.53], [8.64, 4.859, 22.544], [8.183, 8.455, 16.776], [7.195, 8.358, 21.022], [1.949, 4.855, 21.014], [1.68, 1.328, 18.86], [2.796, 4.836, 16.95], [3.135, 1.53, 17.152], [1.531, 6.591, 16.927], [4.53, 10.106, 22.12], [1.655, 8.367, 18.914], [6.728, 7.132, 16.687], [1.704, 4.812, 18.887], [0.282, 6.483, 18.453], [1.947, 1.357, 21.013], [9.784, 6.607, 22.116], [7.08, 2.599, 16.733], [5.828, 4.856, 22.489], [9.481, 9.881, 15.617], [4.531, 6.605, 22.119], [5.783, 3.106, 20.535], [8.447, 1.276, 16.288], [8.659, 7.368, 15.009], [4.521, 1.283, 18.575], [3.386, 8.356, 22.541], [1.895, 10.062, 16.932], [0.579, 1.357, 22.484], [7.027, 1.316, 18.983], [4.536, 10.479, 16.376], [9.747, 4.809, 18.154], [0.333, 3.161, 18.422], [3.058, 10.107, 20.729], [8.308, 10.108, 20.732], [5.827, 8.356, 22.494], [3.498, 6.937, 13.036], [10.306, 9.759, 11.098], [5.602, 6.24, 14.323], [6.502, 3.592, 11.492], [5.187, 6.067, 12.252], [9.617, 8.671, 14.087], [7.219, 10.21, 16.849], [7.005, 7.334, 14.085], [4.18, 3.4, 17.358], [3.751, 3.395, 13.883], [5.733, 0.873, 13.961], [7.142, 9.22, 14.003], [0.985, 10.078, 15.233], [8.196, 1.327, 9.708]]}, "structure_after_r2SCAN": {"cell_angstrom": [10.5, 10.5, 28.0], "elements": "O O O Si O Si Si Si Si O O O Si O O Si O O Si O Si O O Si O Si O Si O Si O O O O O Si O O Si O Si O O O O O O Si O O O O O O O Si O Si Si Si Si O Si O O O O O Si O O O O Hf O Hf Hf O O O O O O O O O Hf Hf O O O Hf O Hf O O O O Hf O Hf O O O Hf O Hf Hf O O O O Hf Hf Hf O Hf Hf O Hf O O O Hf Hf Hf O O O Hf O Hf O O O O O O O O Hf O O O O Li O Li Li Ga O Ga O Li O O Li Li", "tags": "10100111100101111100001100001000111111010101001000010001111010110101010022122122122221112121112222212211211121221221111211112212122111212111122211111111111111", "positions_angstrom": [[2.654, 4.922, 10.55], [8.64, 5.703, 7.735], [2.171, 9.776, 9.229], [5.654, 4.928, 6.925], [6.681, 10.021, 9.034], [5.428, 1.998, 9.453], [9.498, 4.573, 11.102], [3.712, 3.772, 11.041], [1.489, 4.737, 9.438], [6.353, 4.644, 8.371], [8.553, 8.902, 7.616], [2.816, 2.639, 11.905], [1.719, 0.686, 8.716], [3.735, 1.872, 14.873], [8.083, 7.822, 10.013], [9.358, 2.099, 12.979], [3.886, 9.956, 13.652], [0.331, 1.755, 12.428], [2.967, 1.622, 6.147], [2.766, 3.223, 5.836], [8.082, 9.222, 9.114], [2.188, 3.916, 8.204], [8.279, 0.904, 12.663], [1.692, 1.497, 11.562], [8.873, 7.211, 5.588], [7.969, 4.474, 8.582], [9.904, 9.843, 5.576], [2.728, 4.519, 6.789], [3.424, 5.207, 14.706], [0.227, 0.651, 6.117], [0.451, 7.987, 6.957], [4.494, 1.259, 5.653], [4.873, 4.251, 12.03], [9.106, 10.237, 9.8], [8.188, 4.574, 10.146], [2.926, 8.398, 9.535], [1.362, 1.626, 9.97], [9.707, 6.11, 11.505], [8.563, 2.838, 6.194], [1.991, 10.467, 11.874], [8.208, 5.837, 6.164], [6.79, 2.261, 10.222], [2.876, 1.287, 7.741], [4.649, 0.702, 10.102], [8.455, 3.114, 7.808], [5.592, 3.574, 6.06], [8.982, 3.53, 12.255], [9.53, 8.482, 6.403], [0.432, 0.506, 7.732], [6.58, 5.996, 6.117], [1.726, 0.815, 5.454], [2.185, 7.883, 10.858], [4.114, 5.325, 7.051], [0.811, 6.047, 8.743], [7.326, 1.817, 5.778], [7.001, 10.409, 13.014], [6.286, 9.824, 11.668], [4.597, 0.504, 14.595], [5.536, 9.872, 10.209], [1.43, 6.865, 7.491], [4.284, 6.523, 14.229], [1.761, 5.754, 6.34], [8.638, 7.38, 11.487], [0.251, 4.026, 10.249], [8.563, 4.352, 5.508], [7.394, 6.869, 12.372], [5.712, 1.647, 7.892], [4.521, 8.623, 9.94], [5.797, 2.002, 6.321], [4.323, 3.162, 9.675], [2.737, 7.598, 8.122], [9.898, 2.016, 5.813], [8.6, 3.362, 20.39], [10.074, 10.361, 21.775], [9.495, 8.597, 12.168], [10.076, 3.361, 21.775], [2.236, 8.611, 20.672], [10.019, 8.565, 17.787], [0.87, 5.109, 22.142], [3.35, 6.861, 20.387], [1.848, 3.325, 16.575], [6.07, 6.863, 20.193], [8.928, 1.612, 22.203], [3.677, 5.111, 22.201], [8.598, 6.864, 20.391], [9.398, 2.293, 14.569], [6.179, 3.254, 18.006], [2.667, 8.707, 12.655], [0.869, 8.612, 22.146], [3.953, 7.776, 15.207], [6.069, 10.361, 20.194], [5.996, 10.422, 18.048], [4.272, 6.428, 17.472], [3.303, 8.499, 16.875], [0.823, 3.36, 20.187], [6.118, 1.611, 22.15], [3.352, 3.361, 20.387], [8.929, 8.613, 22.204], [4.823, 3.36, 21.777], [4.803, 8.764, 18.173], [7.487, 1.612, 20.679], [3.676, 1.612, 22.2], [10.057, 1.615, 17.573], [1.229, 8.679, 13.98], [7.488, 5.112, 20.677], [7.359, 8.653, 18.511], [6.076, 6.972, 18.04], [0.742, 10.325, 18.058], [0.82, 10.36, 20.188], [6.896, 5.127, 18.499], [0.821, 6.862, 20.188], [8.93, 5.114, 22.202], [8.43, 8.729, 16.497], [7.485, 8.612, 20.68], [2.239, 5.109, 20.672], [1.957, 1.573, 18.545], [3.022, 5.106, 16.656], [3.339, 1.794, 16.899], [1.815, 6.886, 16.619], [4.82, 10.361, 21.778], [1.96, 8.642, 18.569], [6.905, 7.418, 16.285], [1.965, 5.071, 18.566], [0.558, 6.761, 18.111], [2.238, 1.612, 20.671], [10.074, 6.862, 21.775], [7.261, 2.956, 16.397], [6.118, 5.11, 22.147], [9.728, 10.046, 15.431], [4.821, 6.86, 21.777], [6.073, 3.36, 20.193], [8.576, 1.544, 16.182], [9.023, 7.412, 14.956], [4.79, 1.531, 18.253], [3.676, 8.611, 22.199], [2.08, 10.332, 16.582], [0.869, 1.612, 22.143], [7.308, 1.573, 18.611], [4.652, 10.471, 16.195], [10.026, 5.081, 17.808], [0.574, 3.424, 18.102], [3.348, 10.361, 20.388], [8.598, 10.362, 20.391], [6.117, 8.611, 22.152], [3.918, 7.065, 12.761], [10.466, 9.672, 10.875], [5.828, 6.091, 14.247], [6.662, 3.556, 11.502], [5.556, 6.103, 12.098], [9.915, 8.675, 13.958], [7.382, 10.454, 16.547], [7.227, 7.26, 14.214], [4.39, 3.648, 17.084], [3.938, 3.508, 13.709], [6.032, 0.894, 13.917], [7.369, 9.174, 14.002], [1.171, 10.369, 14.888], [8.278, 1.37, 9.556]]}, "run_times": ["melt and quench of 2 cells with the learned potential PET-MAD, 64 runs (158 atoms): 2,067 to 6,569 s each on 4 vCPUs (AMD EPYC, Intel Xeon).", "r²SCAN relaxation, 126 runs (158 atoms): 96 to 869 s each on 16 vCPUs (AMD EPYC, Intel Xeon).", "HSE06 single point, 4 runs (158 atoms): 362 to 880 s each on 16 vCPUs (AMD EPYC, Intel Xeon)."]}